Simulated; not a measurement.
{"formula": "Co7NiSi16", "space_group": "Fm-3m", "property": "a calculation that gave no result", "of": {"calculation": "a search for hops in a learned potential", "settings": {"ion": "Si", "by": "vacancy"}}, "method": {"name": "a search for hops in a learned potential, for the crystal as relaxed in r²SCAN", "program": "UPET 0.3.1, and the DFT code"}, "structure": {"cell": {"a": 10.639}, "sites": [["Co", "4a", 0, 0, 0], ["Co", "24d", 0, 0.25, 0.25], ["Ni", "4b", 0.5, 0.5, 0.5], ["Si", "32f", 0.1248, 0.1248, 0.1248], ["Si", "32f", 0.3737, 0.3737, 0.3737]], "relaxed_in": "r²SCAN", "starting_structure": "an ordered model of a disordered alloy, made by putting other elements into a structure from the Materials Project or the Crystallography Open Database and relaxing it with the learned potential PET-OMat"}, "ground_state": {"method": "r²SCAN", "program": "dft", "energy_above_hull_meV_per_atom": 0, "magnetic_order": "none"}, "notes_on_the_results": {"notes": ["No barrier is given for Si by vacancies, since the lowest path that was found between Si's own sites needs a hop of 2.65 Å, while Co's lie 2.30 Å from them, so that a cycle of jumps through those, which isn't tried, may be lower. So DFT had no sound path to calculate. The search ran in the learned potential PET-MAD, in a supercell of 96 atoms that repeats every 10.6 Å, with the crystal's lattice held. The vacancy and its saddles were then relaxed again in a cell of 192 atoms (15.1 Å), whose energies are given. The vacancy is lowest at Si1. It is 0.06 eV higher at Si2. Energies are counted from the vacancy's lowest form. The vacancy's lowest hops are one from Si1 to Si2, of 2.65 Å along ⟨100⟩, with its saddle at 1.98 eV; one from Si1 to Si1, of 2.65 Å along ⟨100⟩, at 2.09 eV; one from Si2 to Si2, of 2.69 Å along ⟨100⟩, at 2.14 eV; one from Si2 to Si2, of 3.72 Å along ⟨110⟩, at 2.62 eV; one from Si1 to Si1, of 3.75 Å along ⟨110⟩, at 2.71 eV. Of 8 candidate hops, all were followed to a saddle. As the potential relaxes them, without DFT, the hops that it followed to a saddle cross the crystal in all three directions at 2.09 eV, which fails a check and may be far off. That figure doesn't count as a value. Every barrier, place, length and energy here, but the perfect crystal's, comes from structures that the learned potential relaxed and DFT didn't. Within one search, any second potential only recalculates the energies, with no atom moved, and its figures aren't given here."]}, "run_times": {"this_calculation": ["The learned potential PET-MAD, relaxations and nudged elastic bands for a vacancy's hops (95 atoms, at least 8 paths, minima and saddles relaxed again with 191 atoms): 12 min on 16 vCPUs (AMD EPYC)."]}}